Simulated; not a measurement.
{"film": "amorphous InGaZnO₄ (cooled at 3 K/ps)", "defect": "one H in an oxygen vacancy", "method": "Plane-wave PAW DFT in VASP 6.6.1, with the potentials In_d, Ga_d_GW, Zn, O and H, at 450 eV, in a periodic amorphous cell of about 72 metal atoms, made self-consistent at the one k-point (¼, ¼, ¼). Each run begins with a rough one in PBEsol, which in a charged cell gives a BRMIX warning, as it starts from neutral atoms. Every run is a single point at a structure that r²SCAN relaxed in our DFT code, in a cell that a learned potential had quenched. A defect's structure is a minimum from a search about one site. It needn't be the lowest there, nor its charge the stable one. The cell has one defect for about 100 O, and a uniform background cancels any charge. Its O are matched to the perfect film's by the least movement, which also names any vacant site, and a distance from the defect is from the nearest of that site and its H. r²SCAN and LAK are meta-GGAs, and HSE06 is a screened hybrid. A quadrupole coupling, as NMR sees it, is C_Q = eQV_zz/h, where V_zz is the largest principal value in size of the electric field gradient at the nucleus, with the atoms at rest and no spin. η is that tensor's asymmetry, from 0 to 1, and near 1 the sign of C_Q means little. Q is 2.85783 for ²H, −25.58 for ¹⁷O, 772 for ¹¹⁵In, 107 for ⁷¹Ga and 122 for ⁶⁷Zn, in mb (Pyykkö, Mol. Phys. 116, 1328, 2018), the last good to 8%. The cores are frozen, so their polarisation is left out. The atoms described are any H, any hydroxyl's O, the nearest metal to any H on metal and, where electrons are trapped, the nearby metal or pair of metals whose spheres gain most s electrons in r²SCAN. Beside an H, those must also match the metals that hold the electrons in our DFT code. If that leaves no O or no metal, the most changed one is added, which is that within 4 Å whose 1s level the defect moves most, up or down. In, Ga and Zn count as bonded to O within 2.65, 2.35 and 2.5 Å, and to H within 2.45, 2.2 and 2.25, and H to O within 1.3.", "film's_making": "The film is modelled by 8 cubic, periodic and stoichiometric cells of 168 atoms, with no surface and no hydrogen of their own. A learned potential cooled each from a melt, at 3 K/ps from 1,900 to 700 K, at no pressure. r²SCAN relaxed the cells to zero pressure, though a cube keeps a shear stress of about 1 GPa, and aged them: it put a vacancy (neutral, and +2) or a proton at each O, or a hydride beside each metal atom, relaxed, undid that and relaxed again, and kept any form that was over 0.04 eV lower with no O–O or metal–metal bond. A wider search can still find lower ones. A sputtered or ALD film isn't made so, and its structure may differ.", "known_errors": "Against PySCF's r²SCAN with all electrons in 11 small molecules, the gradients at In, Ga and Zn were on average 10 to 12% too small with the usual potentials, and 2 to 4% with semicore ones, which free the next s and p shells. With either they were about 4% too small at O, and 3% too large at H. In four cells of amorphous InGaZnO₄, semicore potentials raised In's by 10%, Ga's by 9% and Zn's by 4%. No value here is corrected for that. In five defects' cells with the usual potentials, a cutoff of 600 eV or four k-points moved an element's in r²SCAN by under 1% on average. No larger cell was tried, and no second code has repeated a film.", "lab_check": "Against seven measured couplings of Zn, Ga and O in crystalline oxides and hydroxides, r²SCAN's median miss was 20%, which misses our bar of 15%, LAK's 20% and HSE06's 18%. r²SCAN's were 20 to 26% too small at three Ga, 43% at the one Zn, and up to 17% too large at three O. With semicore potentials, which we tried afterwards, its median miss was 18%. We found none at In or H, or in a film.", "series": "Quadrupole couplings: single H atoms in oxygen vacancies in amorphous InGaZnO₄ (cooled at 3 K/ps)", "cell": {"name": "cell 6, site 88", "atoms_with_no_defect": "In24 Ga24 Zn24 O96", "side_Å": 12.9, "film's_density_g/cm³": 5.88}, "charge": "+1", "hydrogen_is": "H on metal", "metals_about_the_vacant_site_in_the_perfect_film": "In2Zn2", "atoms_within_4_Å_of_the_defect_or_described_below,_by_their_numbers_in_this_cell,_xyz_in_Å": "the vacant site: 0.18 0.08 0.21; H 167: 0.00 0.00 0.00; Zn 63: -1.25 -0.95 1.02; In 10: 1.21 0.68 -1.36; Zn 65: 1.85 -1.30 1.01; In 4: -0.60 2.21 1.02; O 76: -1.08 0.62 2.33; O 163: 0.26 -1.60 2.11; O 157: 2.81 0.32 0.12; O 159: 1.03 2.64 -0.30; O 145: -0.65 0.95 -2.49; O 122: -1.52 -1.86 -1.60; O 96: 1.67 -2.38 -0.59; O 81: -2.38 1.83 0.06; Ga 41: -2.24 1.52 -1.73; Zn 64: 0.04 -0.13 3.73; O 158: -2.76 -2.11 0.97; In 20: -0.04 -3.42 -1.43; O 164: 2.74 -0.20 -2.68; Zn 53: 3.51 1.95 0.95; O 151: 1.71 0.98 3.76; In 15: -1.44 -0.90 -3.59", "nuclei": [{"nucleus": "²H of atom 167", "is": "an H on metal", "neighbours_(and_how_many_O_each_metal_has)": "Zn at 1.87 Å (3 O), In at 1.94 Å (5 O); nearest O at 2.64 and 2.66 Å", "C_Q_MHz": {"r²SCAN": 0.047, "LAK": 0.049, "HSE06": 0.05}, "η": {"r²SCAN": 0.17, "LAK": 0.18, "HSE06": 0.17}}, {"nucleus": "¹⁷O of atom 76", "is": "the most changed O within 4 Å", "neighbours_(and_how_many_O_each_metal_has)": "Zn at 1.89 Å (4 O), Zn at 1.95 Å (5 O), Zn at 2.05 Å (3 O), In at 2.11 Å (4 O)", "from_the_defect_Å": 2.52, "in_the_perfect_film": "Zn at 1.85 Å (4 O), Zn at 1.92 Å (5 O), Zn at 2.07 Å (4 O), In at 2.13 Å (5 O)", "moved_from_there_Å": 0.2, "in_the_perfect_film_in_r²SCAN": {"C_Q_MHz": 2.65, "η": 0.9}, "C_Q_MHz": {"r²SCAN": -3.3, "LAK": -3.19, "HSE06": -3.44}, "η": {"r²SCAN": 0.77, "LAK": 0.82, "HSE06": 0.72}}, {"nucleus": "⁶⁷Zn of atom 63", "is": "the nearest metal to an H on metal", "neighbours": "O at 1.91, 1.97 and 2.05 Å; H at 1.87 Å; nearest metal Zn at 3.12 Å", "from_the_defect_Å": 1.87, "in_the_perfect_film": "O at 1.91, 1.98, 2.02 and 2.07 Å; nearest metal Zn at 2.95 Å", "moved_from_there_Å": 0.11, "in_the_perfect_film_in_r²SCAN": {"C_Q_MHz": -23.9, "η": 0.46}, "C_Q_MHz": {"r²SCAN": -25.7, "LAK": -26.0, "HSE06": -26.8}, "η": {"r²SCAN": 0.42, "LAK": 0.41, "HSE06": 0.41}}], "other_atoms_within_4_Å": {"columns": "the atom (and its neighbours), its distance from the defect in Å, C_Q in MHz in the perfect film in r²SCAN, the same here in r²SCAN, LAK and HSE06, and η here in r²SCAN", "rows": ["In 10 (5 O and 1 H, was 6 O) 1.94 237 185 182 194 0.19", "Zn 65 (4 O, was 5 O) 2.31 12.1 26.5 27.0 26.7 0.38", "In 4 (4 O, was 5 O) 2.40 -229 343 337 358 0.76", "O 163 (GaZn3) 2.54 -2.42 -2.99 -2.84 -3.13 0.78", "O 157 (In2Zn2) 2.64 2.35 1.81 1.76 1.85 0.93", "O 159 (In2Ga, was In2GaZn) 2.74 -3.10 -4.05 -3.90 -4.18 0.51", "O 145 (In2Ga) 2.74 -2.93 3.33 3.14 3.49 0.94", "O 122 (In2Ga) 2.89 4.01 3.26 3.09 3.46 0.35", "O 96 (InGaZn) 2.97 4.41 4.33 4.04 4.55 0.19", "O 81 (In2Ga) 3.00 5.47 5.50 5.10 5.78 0.11", "Ga 41 (4 O) 3.21 -15.3 -13.1 -13.0 -13.6 0.80", "Zn 64 (5 O) 3.53 -14.2 17.8 18.1 17.9 0.51", "O 158 (GaZn2) 3.61 4.76 5.05 4.82 5.16 0.43", "In 20 (5 O) 3.70 -244 -254 -253 -269 0.54", "O 164 (In4) 3.84 0.94 1.24 1.16 1.31 0.49", "Zn 53 (4 O) 3.89 -26.9 -23.9 -24.4 -25.0 0.47", "O 151 (GaZn3) 3.97 -2.87 -2.89 -2.78 -2.96 0.92", "In 15 (7 O) 3.97 -191 -192 -190 -203 0.58"]}, "run_times": ["r²SCAN ground state, with core levels and field gradients, in VASP, 2 runs (168 atoms): 634 to 799 s each on 16 vCPUs (AMD EPYC, Intel Xeon).", "LAK ground state, with core levels and field gradients, in VASP (168 atoms): 1,087 s on 16 vCPUs (Intel Xeon).", "HSE06 ground state, with core levels and field gradients, in VASP (168 atoms): 2,995 s on 16 vCPUs (Intel Xeon)."]}